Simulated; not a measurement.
{"formula": "CuNiSbS3", "space_group": "P2_12_12_1", "property": "second-order optical susceptibility", "method": {"name": "r²SCAN perturbation theory to third order, for the electrons at low frequency with the ions held", "program": "The DFT code, with our own scripts for the figures over directions", "known_error": "The error of these figures isn't known, since our tests against measurement counted no such run."}, "notes": ["The response has local fields but no excitons, and keeps r²SCAN's own gap, which is about 0.5 eV on its k-mesh, though a mesh can miss the band edges.", "Copper's filled 3d levels lie too high in r²SCAN, which often makes the gap far too narrow, so the electrons' response may be several times too large.", "The values leave out spin–orbit coupling.", "The remaining notes are on the crystal's structure and ground state.", "r²SCAN puts Cu's and Ag's filled d levels too high, so such a compound's gap is typically 0.6 to 1.1 eV too narrow, and can close."], "caution": "Some of these results are doubtful; see the notes after them.", "values": {"powder_d_pm_per_V": null, "largest_d_with_pump_and_harmonic_polarised_alike_pm_per_V": null}, "structure": {"cell": {"a": 4.907, "b": 7.44, "c": 12.326}, "sites": [["Cu", "4a", 0.0201, 0.1209, 0.4366], ["Ni", "4a", 0.0081, 0.6291, 0.7488], ["Sb", "4a", 0.0458, 0.1275, 0.1331], ["S", "4a", 0.2146, 0.1253, 0.9094], ["S", "4a", 0.223, 0.6296, 0.9075], ["S", "4a", 0.2191, 0.3768, 0.7045]], "relaxed_in": "r²SCAN", "starting_structure": "a calculated one from the Materials Project"}, "ground_state": {"method": "r²SCAN", "program": "dft", "energy_above_hull_meV_per_atom": 0, "magnetic_order": "none"}, "notes_on_the_results": {"notes": ["This run failed a check, so its figures are only in these notes, as calculated, and aren't given as values. In r²SCAN the least direct gap is only 0.50 eV, under our limit of 0.7 eV, below which a response of third order depends strongly on the gap, and may not be converged.", "d = χ⁽²⁾/2 in pm/V, with x, y and z along a, b and c: d₁₄ = +94.7, and symmetry gives the rest.", "Kurtz and Perry's root mean square over orientations, as for a powder, is 80.0 pm/V. With the pump and its harmonic polarised alike, d reaches 109 pm/V, at θ = 55° from z and φ = 45° from x.", "The electrons' refractive index at low frequency is 4.066 for light polarised along a, 4.192 along b and 4.578 along c. Miller's ratio, the powder's d over the cube of the mean susceptibility of 17.4, is 0.015 pm/V. The run bounds its own numerical error at 0.92 pm/V in an entry of d."]}, "run_times": {"this_property": ["r²SCAN DFPT Raman tensors and χ⁽²⁾ with their ground state (24 atoms, 30 k-points, 385-point k-mesh for the density and further k-points of its own for the field's response): 37 min on 16 vCPUs (Intel Xeon)."]}}